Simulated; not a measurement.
{"formula": "CuGeAsS", "space_group": "R3m", "property": "point defect", "of": {"defect": "N on S's site"}, "method": {"name": "HSE06 supercell at one k-point, with the atoms held where r²SCAN left them after a search in PBEsol, and corrected for its size", "program": "VASP 6.6.1, with our DFT code for the band gap and the permittivities, our DFT code for the step to the valence-band top, and pydefect 0.10.1 for the correction", "known_error": "Only two deep acceptors' levels were checked, which were 0.06 and 0.13 eV deeper than measured; those tests had no host whose gap r²SCAN closes. Any check of this hybrid's levels against measurement, here or in the notes, used r²SCAN's step from the supercell's highest filled level to the valence-band top. None was repeated with the hybrid's own step, which is used here. That step is calculated in our DFT code, and is taken to be the same in VASP."}, "notes": ["Charges from +1 to −1 were calculated, in a supercell of 48 atoms whose images lie 10.2 Å apart. There, at one mean-value k-point, away from Γ, VASP relaxed six defect structures with PBEsol, and then, with r²SCAN, the best at each charge that the defect held. A relaxation stops, often at its first step in the second functional, once it is predicted to gain under 4 meV more in the first or 8 meV in the second, and that gain is counted. One that runs out of steps may have up to 50 meV left. The size correction (after Kumagai and Oba) uses a static permittivity of 11.7 to 11.8 by axis, from our DFT code's perturbation theory with r²SCAN. That functional gives this crystal next to no gap, so the permittivity is a rough one, from a coarse k-mesh that avoids the points of high symmetry, and with the response to a field in HSE06.", "Only the nearest neighbours are listed, so longer bonds may be left out.", "The remaining notes are on the crystal's structure and ground state.", "r²SCAN puts Cu's and Ag's filled d levels too high, so such a compound's gap is typically 0.6 to 1.1 eV too narrow, and can close."], "caution": "Some of these results are doubtful; see the notes after them.", "structure": {"cell": {"a": 3.843, "c": 18.811}, "sites": [["Cu", "3a", 0, 0, 0], ["Ge", "3a", 0, 0, 0.4823], ["As", "3a", 0, 0, 0.8728], ["S", "3a", 0, 0, 0.3642]], "relaxed_in": "r²SCAN", "starting_structure": "a calculated one from the Alexandria database"}, "values": {"host_band_gap_eV": 0.39, "stable_charges": [0, -1], "transition_levels": [{"charges": "0/-1", "above_valence_band_eV": null, "below_conduction_band_eV": null}]}, "ground_state": {"method": "r²SCAN", "program": "our DFT code", "energy_above_hull_meV_per_atom": 0, "magnetic_order": "none"}, "notes_on_the_results": {"notes": ["VASP then ran HSE06 on three of the defect's structures and on the perfect cell, with the atoms held. Those are the states that were stable in r²SCAN or might become so, and the hybrid hasn't tested any other charge. The valence-band top is the perfect cell's highest level, moved by HSE06's own step from its k-point to the true top, and the gap of 0.4 eV is HSE06's by our DFT code. The step from the perfect cell's highest filled level to the valence-band top is 0.33 eV, by two HSE06 runs in our DFT code on r²SCAN's structures: the perfect supercell at its one k-point, and the crystal's own cell on a k-mesh. Having only one k-point shifts that level, usually downwards through the exact exchange, and counting the step from it cancels that error.", "A carrier that is widely spread in r²SCAN isn't shown to be localised in the hybrid. In so small a cell its exchange with itself and the size correction then make its level too deep, so that isn't settled. In our tests such acceptors came out 0.15 to 0.35 eV deeper than measured.", "As the Fermi level rises through the gap, the defect's charge goes from 0 to −1. (0/−1) isn't settled, and came out 0.14 eV above the valence-band top and 0.25 eV below the conduction-band bottom. No positive state was found to be stable in the gap (though the crossing (+1/0) lies only 0.32 eV inside the valence band).", "At a charge of −1, it has 1 Ge at 1.82 Å and 3 Cu at 1.99 Å, where S had 1 Ge at 2.22 Å and 3 Cu at 2.29 Å. At a charge of 0, with one unpaired electron and 53% of the atoms' spin on three Cu and one N, it has 1 Ge at 1.83 Å and 3 Cu at 1.98 Å, where S had 1 Ge at 2.22 Å and 3 Cu at 2.29 Å."]}, "run_times": {"this_property": ["Our DFT code, r²SCAN single point, 2 runs (4 atoms): 3 s (108 k-points) and 12 s (2,916 k-points) on 4 vCPUs (AMD EPYC).", "Our DFT code, HSE06 single point with band energies, 3 runs (4 atoms, 196 k-points): from 29 s to 47 s (both of those: bands at 3 k-points) on 16 vCPUs (AMD EPYC), summing to 1.9 min.", "Our DFT code, HSE06 single point (4 atoms, 196 k-points): 29 s on 16 vCPUs (AMD EPYC).", "Our DFT code, r²SCAN single point with band energies (4 atoms, 256 k-points, bands at 4 k-points): 7 s on 4 vCPUs (AMD EPYC).", "Our DFT code, r²SCAN DFPT permittivity and Born charges with their ground state, stopped by an error (4 atoms, 108 k-points): 6 s on 16 vCPUs (AMD EPYC).", "Our DFT code, HSE06 DFPT permittivity and Born charges with their ground state (4 atoms, 108 k-points): 8.4 min on 16 vCPUs (AMD EPYC).", "Our DFT code, r²SCAN DFPT Γ-point phonons with their ground state (4 atoms, 108 k-points): 3.8 min on 4 vCPUs (AMD EPYC).", "pydefect, finite-size charge corrections, 8 runs: 1 to 2 s each on 4 vCPUs (AMD EPYC), summing to 13 s.", "Our DFT code, HSE06 single point of the perfect supercell for the step to the valence-band top (48 atoms, 1 k-point): 13 s on 16 vCPUs (Intel Xeon).", "Our DFT code, HSE06 single point with band edges for the step to the valence-band top (4 atoms, 256 k-points): 21 s on 16 vCPUs (Intel Xeon).", "Its runs, timed or not, include those on the perfect crystal, and the semilocal search for the defect's structures."]}}